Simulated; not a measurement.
{"formula": "ScTaRu2", "space_group": "Pmma", "property": "electric field gradients and quadrupole couplings", "method": {"name": "r²SCAN", "program": "dft", "known_error": "In our tests on 74 crystals, 83 quadrupole couplings of various elements lay typically 10% from the measured ones, and within 25% four times in five, though small ones can be far off."}, "notes": ["The gradients are for atoms at rest. Vzz is the tensor's principal value of largest size. A coupling is the size of eQVzz/h, for the isotope's tabulated quadrupole moment Q (Stone, IAEA, INDC(NDS)-0833, 2021). A site's number counts its element's sites in the structure's order.", "Spin–orbit coupling is left out, which can move the gradients at and beside Ta. In our tests it moved some heavy elements' by next to nothing, and Bi's in Bi₂Se₃ by over half."], "caution": "Some of these results are doubtful; see the notes after them.", "structure": {"cell": {"a": 4.513, "b": 3.165, "c": 8.968}, "sites": [["Sc", "2e", 0.25, 0, 0.1223], ["Ta", "2e", 0.25, 0, 0.6286], ["Ru", "2f", 0.25, 0.5, 0.384], ["Ru", "2f", 0.25, 0.5, 0.8629]], "relaxed_in": "r²SCAN", "starting_structure": "a calculated one from the Alexandria database"}, "values": {"sites": {"Sc": {"Vzz_1e21_V_per_m2": -0.91, "asymmetry": 0.56, "Vzz_axis": "along a", "isotope": "45Sc", "quadrupole_coupling_size_MHz": 4.83, "highest_NQR_line_MHz": 1.0}, "Ta": {"Vzz_1e21_V_per_m2": 6.4, "asymmetry": 0.24, "isotope": "181Ta", "quadrupole_coupling_size_MHz": 490, "highest_NQR_line_MHz": 104}, "Ru1": {"Vzz_1e21_V_per_m2": 3.2, "asymmetry": 0.46, "isotope": "101Ru", "quadrupole_coupling_size_MHz": 35.6, "highest_NQR_line_MHz": 10.3}, "Ru2": {"Vzz_1e21_V_per_m2": -3.08, "asymmetry": 0.5, "isotope": "101Ru", "quadrupole_coupling_size_MHz": 34.3, "highest_NQR_line_MHz": 9.85}}}, "ground_state": {"method": "r²SCAN", "program": "dft", "energy_above_hull_meV_per_atom": 23, "magnetic_order": "none"}, "notes_on_the_results": {"notes": ["At Ta, Ru1 and Ru2, a coarser mesh of k-points may change the gradient by up to a quarter, or by 0.04 × 10²¹ V/m² where it is small.", "The remaining notes are on the crystal's structure and ground state.", "The crystal lies 23 meV per atom above another structure of this formula, one from the Materials Project in space group Fm-3m."]}, "run_times": {"this_property": ["r²SCAN single point with electric field gradients, 2 runs (8 atoms): 16 s (1,400 k-points) and 28 s (3,080 k-points) on 16 vCPUs (Intel Xeon)."]}}